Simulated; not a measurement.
{"formula": "Sb2TeS2", "space_group": "C2/m", "property": "lattice thermal conductivity", "of": {"temperature_K": 300}, "method": {"name": "the phonons' Boltzmann equation by relaxation times, with three-phonon and isotope scattering, and wave-like tunnelling between branches, on forces from r²SCAN+rVV10", "program": "The DFT code and phono3py 4.13, with our own scripts for the force constants", "known_error": "In our tests near 300 K, some in PBEsol, crystals that were too anharmonic for this method or had imaginary modes came out at 0.3 to 4 times the measured value."}, "notes": ["Te and S are ordered here on sites with like surroundings, over which a real sample may mix them at random. The conductivity is the ordered model's. Scattering by disorder is left out, so the disordered alloy's may be several times lower, above all where it mixes unlike masses.", "An element's sites are numbered in the order in which the structure lists them.", "Wavevectors q are in the reciprocal axes of the conventional cell.", "The values leave out spin–orbit coupling.", "The remaining notes are on the crystal's structure and ground state.", "Without spin–orbit coupling, a narrow gap in r²SCAN+rVV10 of a compound of Sb, Te, Hg or Tl can be too wide as well as too narrow.", "With spin–orbit coupling a gap in r²SCAN+rVV10 is usually too narrow, so it needn't be nearer the real one than the gap without."], "caution": "Some of these results are doubtful; see the notes after them.", "values": {"conductivity_W_per_m_K": null}, "structure": {"cell": {"a": 20.383, "b": 3.92, "c": 8.833, "beta": 121.27}, "sites": [["Sb", "4i", 0.1386, 0, 0.3839], ["Sb", "4i", 0.3423, 0, 0.1831], ["Te", "4i", 0.2728, 0, 0.7183], ["S", "4i", 0.0875, 0, 0.8503], ["S", "4i", 0.4202, 0, 0.5122]], "relaxed_in": "r²SCAN+rVV10", "starting_structure": "a calculated one from the Alexandria database"}, "ground_state": {"method": "r²SCAN+rVV10", "program": "dft", "energy_above_hull_meV_per_atom": 115, "magnetic_order": "none"}, "notes_on_the_results": {"notes": ["The conductivity isn't settled, since the fitted force constants give imaginary phonons, among them one of 1i cm⁻¹ at q = (1/15, 0, −1/5) (in the Brillouin zone of C2/m), moving the atoms mostly along b, with 54% of its kinetic energy on Sb (28% on Sb2 and 26% on Sb1), 32% on Te and 15% on S, which may be the fit's error or a real instability.", "With the imaginary modes simply left out, phono3py gives 0.77 W/(m K) at 300 K, as a mean over directions, with principal values from 0.26 to 1.6. That is by relaxation times and tunnelling, and without four-phonon scattering. It may be far off, and counts as no value. In our test in DFT, five real crystals with modes of up to 110i cm⁻¹ came out at 0.3 to 1.9 times their measured conductivities.", "Its harmonic spectrum, by frozen waves, leaves it unsettled whether any mode is imaginary.", "The remaining notes are on the crystal's structure and ground state.", "The crystal's relaxation moved far from the starting structure.", "Another structure of this formula, one built by analogy with a form of Sb₂TeSe₂, in space group R3m, whose strongest bonds, judged by their lengths, form layers, lies 72 meV per atom below the crystal."]}, "run_times": {"this_property": ["Drawing of randomly displaced supercells: 2 s on 4 vCPUs (AMD EPYC).", "r²SCAN+rVV10 single point, 146 runs: from 5 s (30 atoms, 2×2×2 k-mesh) to 46 s (50 atoms, 18 k-points) on 16 vCPUs, summing to 29 min.", "r²SCAN DFPT permittivity and Born charges with their ground state (10 atoms, 160 k-points, 480-point k-mesh for the density and further k-points of its own for the field's response): 4.8 min on 16 vCPUs (AMD EPYC).", "phono3py, harmonic phonons, after a fit of force constants to given forces (10 atoms, 1,026 q-points): 54 s on 16 vCPUs (AMD EPYC).", "phono3py, phonon Boltzmann transport by relaxation times with three-phonon scattering, after a fit of force constants to given forces (10 atoms, 1,026 q-points): 3.4 min on 16 vCPUs (AMD EPYC).", "Together these used 10 vCPU-hours."]}}